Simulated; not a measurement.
{"formula": "C4H12Cl4FeP", "space_group": "P6_3mc", "property": "effective masses", "method": {"name": "r²SCAN+rVV10 without spin–orbit coupling or phonons, as the bare bands' conductivity masses, averaged over each edge's carriers at 300 K", "program": "The DFT code and BoltzTraP2 26.3.1"}, "notes": ["A carrier's mass is the harmonic mean over directions.", "The distance to the next band is the least at one k-point, among the states within 0.1 eV of the edge.", "The masses are averaged over magnetic domains.", "The moments are held in their order, which a real crystal may have lost at 300 K. Another order, even of nearly the same energy, can halve or double a heavy mass.", "The remaining notes are on the crystal's structure and ground state.", "Without a U, the gap in r²SCAN+rVV10 of a compound with moments on an open d shell can be several times too narrow.", "r²SCAN+rVV10 can choose the wrong magnetic order, or give one to a crystal that really has none."], "caution": "Some of these results are doubtful; see the notes after them.", "values": {"electron_mass_mₑ": 24, "electron_masses_by_direction_mₑ": {"in the ab plane": 46, "along c": 12}, "electron_density_of_states_mass_mₑ": 14, "effective_density_of_conduction_states_at_300_K_per_cm3": 1.3e+21, "distance_to_the_next_conduction_band_of_its_spin_eV": 0.0, "hole_mass_mₑ": 5.4, "hole_masses_by_direction_mₑ": {"in the ab plane": 5.4, "along c": 5.4}, "hole_density_of_states_mass_mₑ": 6.9, "effective_density_of_valence_states_at_300_K_per_cm3": 4.6e+20, "distance_to_the_next_valence_band_of_its_spin_eV": 0.0}, "structure": {"cell": {"a": 7.472, "c": 12.114}, "sites": [["Fe", "2a", 0, 0, -0.0035], ["C", "2b", "1/3", "2/3", 0.0951], ["C", "6c", 0.4635, 0.5365, 0.2914], ["P", "2b", "1/3", "2/3", 0.2425], ["H", "6c", 0.2537, 0.7463, 0.0658], ["H", "6c", 0.4632, 0.5368, 0.3814], ["H", "12d", -0.0051, 0.3779, 0.2608], ["Cl", "2a", 0, 0, 0.3148], ["Cl", "6c", 0.1611, 0.8389, 0.5542]], "relaxed_in": "r²SCAN+rVV10", "starting_structure": "a calculated one from the Materials Project"}, "ground_state": {"method": "r²SCAN+rVV10", "program": "dft", "energy_above_hull_meV_per_atom": 0, "magnetic_order": "antiferromagnetic"}, "notes_on_the_results": {"notes": ["The magnetic cell is twice as large as the crystal's primitive cell. That folds the bands, so the next band can be the same one, brought from another wavevector.", "A check of the slopes at some points suggests that the interpolation makes the electrons about 8% too heavy."], "on_the_method": {"known_error": "We have no test on magnets or on crystals of molecules or on bands as narrow as its electrons' and holes', whose masses depend strongly on the functional, and whose real carriers often hop as small polarons."}}, "run_times": {"this_property": ["r²SCAN+rVV10 single point with band energies, 7 runs (88 atoms, 54 k-points, spin-polarised): from 78 s (bands at 16 k-points) to 7.0 min (bands at 160 k-points) on 16 vCPUs (AMD EPYC), summing to 38 min.", "BoltzTraP2, band interpolation and Boltzmann transport (88 atoms, 36 bands, 200 irreducible k-points): 5 s on 4 vCPUs (Intel Xeon).", "Together these used 10 vCPU-hours."]}}